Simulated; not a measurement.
{"formula": "CsAg2I3", "space_group": "Pnma", "property": "orbital make-up of the electronic states", "method": {"name": "r²SCAN+rVV10, with Löwdin's projections of the states", "program": "our DFT code", "known_error": "In our tests on 61 crystals, our DFT code and VASP agreed within 0.05 eV on a centre and 1 point on a share nine times in ten, but another choice of orbitals often changes a share by 10 to 60% of itself, and typically moves a centre by 0.1 eV, or by 0.3 for an early metal's d and 0.7 for a metal's p."}, "notes": ["Our DFT code projects the states on free atoms' orbitals, made orthogonal by Löwdin's method, and our own script averages over energy, so counts and shares are approximate.", "A shell's centre is the mean energy of the middle 80% of its filled states, over all its element's atoms, and its marks are the means around their 10% and 90% points. Its count includes its share of the bonds, so a formally empty shell has one too.", "Energies are from the valence-band top, and states are counted down to −12 eV, or −17 for Cs 5p and I 5p. A shell may have gaps between its marks, so its centre is a mean and needn't be a level. Weight in a distant band can pull a mark far out, and the centre too.", "The shares of the highest filled and the lowest empty state are means over any states that are degenerate with them. Those within 0.3 eV can differ, since a flatter band nearby can outweigh that state.", "The empty d shell of Cs isn't projected on, so the other atoms' shares take in part of that weight.", "These states are calculated without spin–orbit coupling, which would split Cs 5p and I 5p.", "The remaining notes are on the crystal's structure and ground state.", "r²SCAN+rVV10 puts Cu's and Ag's filled d levels too high, so such a compound's gap is typically 1 to 2 eV too narrow, and can close.", "With spin–orbit coupling a gap in r²SCAN+rVV10 is usually too narrow, so it needn't be nearer the real one than the gap without."], "caution": "Some of these results are doubtful; see the notes after them.", "values": {"filled_shells": {"Cs 5p": {"electrons_per_atom": 6.0, "centre_eV": -7.62, "lower_mark_eV": -7.7, "upper_mark_eV": -7.6}, "Ag 4d": {"electrons_per_atom": 9.9, "centre_eV": -2.92, "lower_mark_eV": -3.9, "upper_mark_eV": -1.1}, "I 5p": {"electrons_per_atom": 5.5, "centre_eV": -1.7, "lower_mark_eV": -3.7, "upper_mark_eV": -0.3}}, "shares_within_0.3_eV_of_the_valence_band_top_percent": {"I 5p": 76, "Ag 4d": 22, "the rest": 2}, "shares_within_0.3_eV_of_the_conduction_band_bottom_percent": {"I 5p": 18, "Ag 4d": 1, "the rest": 81}, "shares_of_the_highest_filled_state_percent": {"I 5p": 82, "Ag 4d": 17, "the rest": 2}, "shares_of_the_lowest_empty_state_percent": {"I 5p": 14, "Ag 4d": 1, "the rest": 85}}, "structure": {"cell": {"a": 13.632, "b": 5.891, "c": 11.509}, "sites": [["Cs", "4c", 0.1859, 0.25, 0.0364], ["Ag", "8d", 0.0072, 0.0012, 0.3302], ["I", "4c", 0.1185, 0.25, 0.5123], ["I", "4c", 0.3314, 0.25, 0.745], ["I", "4c", 0.4038, 0.25, 0.3379]], "relaxed_in": "r²SCAN+rVV10", "starting_structure": "a measured one from the Crystallography Open Database"}, "ground_state": {"method": "r²SCAN+rVV10", "program": "our DFT code", "energy_above_hull_meV_per_atom": 0, "magnetic_order": "none"}, "notes_on_the_results": {"notes": ["The highest energy at which Cs 5p holds most of the states is −7.50 eV, and the next band begins 3.10 eV above that.", "The rest of the states lies in shells that aren't named, such as most elements' outer s, or in no orbital, as between the atoms. At the conduction-band bottom it is so large that the named shells are a poor description. Most metals' empty p shells aren't projected on, so their neighbours' counts and shares take in part of that weight.", "The remaining notes are on the crystal's structure and ground state.", "The crystal's relaxation moved far from the starting structure.", "The ground state's band edges weren't searched for again with spin–orbit coupling, so its gap with that may be too wide."]}, "run_times": {"this_property": ["Our DFT code, r²SCAN+rVV10 single point with density of states (24 atoms, 45 k-points, 200-point k-mesh for the density of states): 1.8 min on 16 vCPUs (AMD EPYC)."]}}